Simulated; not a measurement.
{"formula": "BaSr2Zn6", "space_group": "P6/mmm", "property": "optical response and colour of a metal", "method": {"name": "r²SCAN", "program": "dft", "known_error": "In our tests on 21 metals, its reflectance near 633 nm missed the measured one by 4 percentage points in the median, but by 19 to 28 in copper, TiN and AuAl₂, and in an earlier test by 38 in VN."}, "notes": ["The spectrum is that of independent particles, without local fields or spin–orbit coupling. The free electrons' damping isn't calculated, but taken as 0.1 eV. The transitions between bands are smeared by 0.1 eV, and their lifetimes, which would smooth peaks and dips, are left out.", "A reflectance is a flat surface's at normal incidence, and the colour is that of its mirror reflection in daylight. They and ε are means over polarisations. The film is free-standing and has that mean ε, and the sunlight is AM1.5G. The sphere is far smaller than the wavelength, and a value for a range is a mean over photon energy.", "The lowest plasmon is taken as the first energy at which ε₁ rises through zero with an ε₂ under 2, or under 5 if that zero is sharp. The strongest peak of energy loss can lie far higher. Over 8 eV ε₁ often grazes zero, so the plasmon can be many eV wide, and another zero could have counted. Its energy hasn't been tested against measurement."], "values": {"unscreened_plasma_energy_of_free_electrons_eV": 4.96, "least_unscreened_plasma_energy_over_polarisations_eV": 4.78, "polarisation_of_plasmon_and_onset": "none, as they are those of the mean ε", "lowest_plasmon_eV": 10.11, "interband_onset_eV": null, "reflectance_percent": {"450 nm": 60, "550 nm": 66, "633 nm": 69, "650 nm": 70}, "permittivity_at_633_nm": {"ε1": -12, "ε2": 8.0}, "interband_ε2": {"0.5 eV": 48, "0.75 eV": 31, "1 eV": 24, "1.25 eV": 19, "1.5 eV": 16, "2 eV": 7.2, "3 eV": 3.8, "5 eV": 3.5}, "plasmonic_quality_−ε1/ε2_at_633_nm": 1.4, "colour_CIELAB": {"L*": 85, "a*": -2, "b*": 7, "C*": 7}, "sunlight_absorbed_by_an_opaque_piece_percent": 28, "daylight_through_a_10_nm_film_percent": 50, "width_of_hyperbolic_range_eV": 0.0, "absorption_of_a_small_sphere_in_water_um2_per_um3": {"400 to 700 nm": 42, "700 to 1350 nm": 5.6}, "mean_interband_ε2_from_800_to_2500_nm": 25}, "structure": {"cell": {"a": 7.845, "c": 4.421}, "sites": [["Ba", "1a", 0, 0, 0], ["Sr", "2c", "1/3", "2/3", 0], ["Zn", "6k", 0.3377, 0, 0.5]], "relaxed_in": "r²SCAN", "starting_structure": "a calculated one from the Alexandria database"}, "ground_state": {"method": "r²SCAN", "program": "dft", "energy_above_hull_meV_per_atom": 13, "magnetic_order": "none"}, "notes_on_the_results": {"notes": ["The free electrons' plasma energy is 4.96 eV (5.1 across c and 4.8 along c). With the transitions between bands, the lowest plasmon lies at 10.11 eV, where the mean ε₁ rises through zero and ε₂, with the free electrons' part, is 0.53.", "Up to 8 eV, the mean ε₂ of the transitions between bands has a local peak of 5.3 at 3.5 eV. It is already over 1 at 0.3 eV, the lowest energy that is looked at, so no onset is given. A clear window, in which it stays under 1 just above the plasmon, is looked for only where the plasmon lies under 5 eV.", "At 633 nm, by axis, ε is −16 + 9.8i across c and −3.1 + 4.3i along c. Depending on the polarisation, it reflects 78% across c and 50% along c, a contrast of 29 points by the unrounded values.", "Between 0.5 and 5 eV, a small sphere of it in water absorbs with its most prominent peak at 2.84 eV, where its cross-section for each volume is 99 μm² per μm³ and ε is −3.7 + 2.4i for the polarisation that absorbs most. The sphere's plasmon needs ε₁ near −3.5 and a small ε₂.", "From 4.17 eV to 5.69 eV, ε₁ is negative for one polarisation and positive for another, and that is the widest of several such stretches. But to count as hyperbolic it has to be larger in size than ε₂ in both, and no such range is 0.05 eV wide. Within that stretch it comes nearest at 4.76 eV, where ε is −2.3 + 3.5i across c and 1.9 + 3.9i along c."]}, "run_times": {"this_property": ["r²SCAN single point with independent-particle optics (9 atoms, 360 k-points, 134 bands, k·p interpolation between the k-points): 81 s on 4 vCPUs (AMD EPYC)."]}}